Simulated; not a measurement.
{"formula": "GaAs", "space_group": "Pa-3", "property": "lattice thermal conductivity", "of": {"temperature_K": 300}, "method": {"name": "the phonons' Boltzmann equation with three-phonon, four-phonon and isotope scattering but none by electrons, and wave-like tunnelling between branches, on forces from r²SCAN", "program": "The DFT code, phono3py 4.13 and FourPhonon 1.3, with our own scripts for the force constants", "known_error": "In our test of r²SCAN near 300 K on 44 crystals that are bonded in three dimensions, it lay typically 13% above single crystals' measured values and 50% above polycrystals', and one in ten was off by a factor of 2. None of those was a metal or a magnet, or held hydrogen."}, "notes": ["The conductivity is a mean over directions, for the perfect lattice as it is at 0 K, whether or not that survives to this temperature.", "The force constants were fitted to the forces in 54 randomly displaced supercells, without the long-range forces of Born charges, which need a gap.", "In r²SCAN the crystal has no gap, or one of under 0.1 eV. Heat that electrons carry, which is most of a good metal's, is left out, and so is their scattering of phonons. In our test, InAs, InSb and black phosphorus, whose calculated gaps are under 0.1 eV, came within 13% of their measured conductivities. Cu, TiC and θ-TaN came within 15% of the lattice's part in published calculations that have that scattering, but W was 4 times as high. Al was about 2 to 3.5 times as high as published even without it. TiN, HfN, TaC and NbC, which were checked for their high values, were 4 to 9 times as high as published lattice parts.", "The strongest bonds set the cubic forces' share, which says little of a loosely held atom.", "The carriers' medians are weighted by the heat that each mode carries, and that of the free path needn't be the product of the other two. These medians follow whichever modes still carry the heat, so more scattering can raise them.", "Branches are counted from the lowest at each wavevector.", "The phonons' mesh has 343 wavevectors, and a listed mode's share of the heat is that of all its equivalent wavevectors together. The modes nearest Γ also stand for the longer waves that the mesh misses, so their shares, and those of the lowest frequencies, depend on the mesh.", "Tunnelling between branches is in the conductivity, and is left out of the shares of the heat and of the medians.", "The grains' walls are taken to scatter every phonon.", "The heat capacity and the diffusivity too are the vibrations' alone.", "The supercells' electrons are smeared by 0.2 eV, which weakens any anomaly that comes from the Fermi surface.", "Wavevectors q are in the reciprocal axes of the conventional cell."], "caution": "The crystal's structure or ground state is in some doubt; see the notes after the results.", "structure": {"cell": {"a": 6.961}, "sites": [["Ga", "8c", 0.1573, 0.1573, 0.1573], ["As", "8c", 0.3574, 0.3574, 0.3574]], "relaxed_in": "r²SCAN", "starting_structure": "a calculated one from the Open Quantum Materials Database"}, "values": {"conductivity_W_per_m_K": 14, "isotopically_pure_conductivity_W_per_m_K": 15, "conductivity_in_100_nm_grains_W_per_m_K": 6.0, "frequency_below_which_heat_is_carried_in_100_nm_grains_cm-1": {"50%": 68, "90%": 173}, "percent_of_heat_by_the_lowest_three_branches_in_100_nm_grains": 52, "lattice_thermal_diffusivity_mm2_per_s": 7.8, "isochoric_heat_capacity_MJ_per_m3_K": 1.84, "heat_carriers": {"median_free_path_nm": 180, "median_speed_km_per_s": 2.6, "median_lifetime_ps": 69, "percent_of_heat_capacity_that_carries_half_the_heat": 0.81}, "frequency_below_which_heat_is_carried_cm-1": {"50%": 46, "90%": 118}, "percent_of_heat_by_frequency_cm-1": {"0 to 40": 35, "40 to 60": 34, "60 to 80": 12, "80 to 100": 5, "100 to 120": 5, "120 to 140": 4, "140 to 160": 1, "160 to 180": 1, "over 180": 4}, "percent_of_heat_by_branch": {"1": 28, "2": 26, "3": 22, "4": 3, "5": 1, "6": 1, "7 to 48": 20}, "modes_that_carry_the_most_heat": [{"branch": 3, "at": "q = (1/7, 0, 0)", "equivalent_wavevectors": 6, "frequency_cm-1": 33, "speed_km_per_s": 4.7, "lifetime_ps": 140, "percent_of_heat": 8.5}, {"branch": 3, "at": "q = (1/7, 1/7, 0)", "equivalent_wavevectors": 12, "frequency_cm-1": 46, "speed_km_per_s": 4.5, "lifetime_ps": 78, "percent_of_heat": 7.5}, {"branch": 1, "at": "q = (1/7, 1/7, 0)", "equivalent_wavevectors": 12, "frequency_cm-1": 28, "speed_km_per_s": 2.7, "lifetime_ps": 180, "percent_of_heat": 6.3}, {"branch": 2, "at": "q = (1/7, 1/7, 0)", "equivalent_wavevectors": 12, "frequency_cm-1": 28, "speed_km_per_s": 2.7, "lifetime_ps": 130, "percent_of_heat": 4.6}, {"branch": 1, "at": "q = (1/7, 0, 0)", "equivalent_wavevectors": 6, "frequency_cm-1": 20, "speed_km_per_s": 2.8, "lifetime_ps": 200, "percent_of_heat": 4.5}, {"branch": 2, "at": "q = (1/7, 0, 0)", "equivalent_wavevectors": 6, "frequency_cm-1": 20, "speed_km_per_s": 2.8, "lifetime_ps": 200, "percent_of_heat": 4.4}, {"branch": 2, "at": "q = (2/7, 1/7, 1/7)", "equivalent_wavevectors": 24, "frequency_cm-1": 46, "speed_km_per_s": 2.4, "lifetime_ps": 69, "percent_of_heat": 2.9}, {"branch": 3, "at": "q = (1/7, 1/7, 1/7)", "equivalent_wavevectors": 8, "frequency_cm-1": 56, "speed_km_per_s": 4.4, "lifetime_ps": 52, "percent_of_heat": 2.8}], "heat_capacity_weighted_anharmonic_linewidth_percent_of_frequency": 0.75, "cubic_forces_at_classical_thermal_displacements_percent_of_harmonic": 17, "four_phonon_percent_of_heat_carrying_phonons_scattering": 6, "tunnelling_percent_of_conductivity": 2}, "measured": ["Measured on GaAs (F-43m): thermal conductivity 0.46 W/(cm K) (300 K).", "Measured on GaAs (F-43m): thermal conductivity 0.46 W/(cm K) (high resistivity)."], "ground_state": {"method": "r²SCAN", "program": "dft", "energy_above_hull_meV_per_atom": 164, "magnetic_order": "none"}, "notes_on_the_results": {"notes": ["The conductivity would be 7% higher without four-phonon scattering, and 2% lower in the relaxation-time approximation.", "Our own correction for the longest sound waves, which phono3py's mesh samples poorly, gives 16% of the conductivity.", "Tunnelling isn't calculated again for the mean values without four-phonon scattering, with one isotope of each element and in grains, but is held at 0.22 W/(m K).", "By the fitted force constants, the lowest optical mode at Γ is 72 cm⁻¹, with 51% of its kinetic energy on Ga and 49% on As; and the lowest mode of the waves that double the cell, at X, is 57 cm⁻¹, moving the atoms mostly across the wavevector, with 51% of its kinetic energy on Ga and 49% on As.", "A separate calculation of its harmonic spectrum, by frozen waves, found no imaginary mode at its own wavevectors.", "The remaining notes are on the crystal's structure and ground state.", "The crystal lies 164 meV per atom above another structure of this formula, a measured one (COD 9008845) in space group F-43m.", "The ground state's bands, in r²SCAN, touch or overlap only slightly, and that functional can close a real gap."]}, "run_times": {"this_property": ["Drawing of randomly displaced supercells: 2 s on 4 vCPUs (AMD EPYC).", "r²SCAN single point, 58 runs: from 29 s (48 atoms, 18 k-points) to 2.3 min (80 atoms, 12 k-points) on 16 vCPUs, summing to 61 min.", "phono3py and FourPhonon, phonon Boltzmann transport with three-phonon scattering and randomly sampled four-phonon processes, after a fit of force constants to given forces (16 atoms, 343 three-phonon q-points): 2.0 min on 16 vCPUs (AMD EPYC).", "Together these used 17 vCPU-hours."]}}